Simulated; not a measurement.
{"formula": "MgFePd6", "space_group": "P4/mmm", "property": "relaxed structure and formation energy", "method": {"name": "r²SCAN", "program": "dft", "known_error": "On magnetic metals in our tests, it missed measured formation enthalpies by 0.08 eV per atom and volumes by 2% on average. Its competing phases and elements may have used any of our builds. Put on one zero, their energies agreed within 0.13 meV per atom in nine of ten, but about one magnetic run in fifty ended in another state."}, "notes": ["A learned potential took the relaxation's first steps, and DFT finished it. No distortion of lower symmetry was looked for, except any that an order of spins or orbitals brings, so the crystal may be unstable against one.", "The hull is built from a list of measured and predicted phases of these elements, in the same method. Most of those were relaxed by a learned potential and then loosely by DFT, which in a few left the potential's cell as it was.", "In our tests the cohesive energies of 22 transition metals missed by 0.4 eV per atom on average, and a compound carries its elements' errors in proportion.", "The states at the Fermi level are averaged over about 0.1 eV.", "A label such as Pd1 counts that element's sites, in the structure's order.", "The formation energy is relative to hcp Mg, ferromagnetic bcc Fe and fcc Pd (ferromagnetic in r²SCAN, unlike the real metal; the moments lower that metal by about 10 meV per Pd atom).", "Our list of phases has no other structure of this formula, so none was compared.", "r²SCAN puts the magnetic metals Cr, Fe and Co too low in energy beside many of their compounds, so one that has been made can seem unstable, most of all where that element is among its competing phases. In our tests, the formation energies of CoSb, Co₂P, Zr₂Co, HfCo₂, FeGe, FeSi and Cr₃Si lay about 0.1 to 0.2 eV per atom above measured ones, but those of Pt's alloys with Cr or Fe (CrPt₃, FePt, FePt₃ and Fe₃Pt) lay about as far below.", "r²SCAN can give a metal moments that are too large, or that the real one lacks, and can choose the wrong order."], "values": {"formation_energy_eV_per_atom": -0.309, "energy_above_hull_meV_per_atom": 7, "cohesive_energy_eV_per_atom": 4.18, "band_gap_eV": 0.0, "states_at_fermi_level_per_eV_per_atom": 0.78, "unenhanced_sommerfeld_coefficient_mJ_per_K2_per_mol_of_atoms": 1.83, "density_g_per_cm3": 10.1, "volume_Å3_per_atom": 14.77, "magnetic_order": "ferromagnetic", "kind_of_order_is_decided_in_this_method": true, "net_moment_μB_per_formula_unit": 4.7, "dimensions_of_bonding": 3, "is_polar": false, "nearest_neighbours_Å": {"Fe–Pd": 2.71, "Pd–Pd": 2.71, "Mg–Pd": 2.76}, "neighbours": {"Mg": "12 Pd (4 at 2.76 and 8 at 2.80 Å) [cuboctahedron]", "Fe": "12 Pd (8 at 2.71 and 4 at 2.76 Å) [cuboctahedron]", "Pd1": "4 Mg at 2.76 Å and 8 Pd at 2.80 Å [cuboctahedron]", "Pd2": "8 Pd at 2.71 Å and 4 Fe at 2.76 Å [cuboctahedron]", "Pd3": "2 Fe at 2.71 Å, 8 Pd (2 at 2.71, 4 at 2.76 and 2 at 2.80 Å) and 2 Mg at 2.80 Å [cuboctahedron]"}, "shortest_distances_of_other_pairs_Å": {"Mg–Fe": 3.88, "Mg–Mg": 3.9, "Fe–Fe": 3.9}, "lowest_mixture_of_other_formulas": [{"formula": "Fe2Pd7", "space_group": "Fmmm", "share_of_atoms": 0.562, "formation_energy_eV_per_atom": -0.157, "structure_is_by_analogy": true}, {"formula": "MgPd3", "space_group": "I4/mmm", "share_of_atoms": 0.25, "formation_energy_eV_per_atom": -0.471, "structure_is_from": "the Materials Project"}, {"formula": "MgPd2", "space_group": "Pnma", "share_of_atoms": 0.188, "formation_energy_eV_per_atom": -0.587, "structure_is_from": "the Materials Project"}], "energy_above_that_mixture_meV_per_atom": 7}, "structure": {"cell": {"a": 3.904, "c": 7.754}, "sites": [["Mg", "1a", 0, 0, 0], ["Fe", "1b", 0, 0, 0.5], ["Pd", "1c", 0.5, 0.5, 0], ["Pd", "1d", 0.5, 0.5, 0.5], ["Pd", "4i", 0, 0.5, 0.2581]], "relaxed_in": "r²SCAN", "before_relaxation": {"source": "a calculated one from the Alexandria database", "space_group": "P4/mmm", "cell": {"a": 3.931, "c": 7.843}, "sites": [["Mg", "1a", 0, 0, 0], ["Fe", "1b", 0, 0, 0.5], ["Pd", "1c", 0.5, 0.5, 0], ["Pd", "1d", 0.5, 0.5, 0.5], ["Pd", "4i", 0, 0.5, 0.2578]]}}, "run_times": {"relaxation_and_ground_state": ["The learned potential PET-OMat, first guess at the structure, which DFT may not use (8 atoms): 9 s on 4 vCPUs (AMD EPYC).", "r²SCAN single point, 10 runs: from 8 s (8 atoms, 294 k-points, light settings) to 39 s (16 atoms, 196 k-points, spin-polarised, light settings) on 4 vCPUs (AMD EPYC), summing to 3.6 min.", "r²SCAN single point, 4 runs (spin-polarised): from 12 s (16 atoms, 150 k-points, light settings) to 32 s (32 atoms, 98 k-points, light settings) on 16 vCPUs (AMD EPYC), summing to 90 s.", "r²SCAN relaxation, 3 runs (spin-polarised): from 12 s (8 atoms, 294 k-points, 6 steps) to 46 s (16 atoms, 392 k-points, 4 steps) on 16 vCPUs (AMD EPYC), summing to 75 s.", "r²SCAN single point with band energies (8 atoms, 810 k-points, bands at 175 k-points, spin-polarised): 16 s on 16 vCPUs (AMD EPYC).", "Together these used 63 vCPU-minutes."]}}